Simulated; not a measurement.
{"formula": "CsTeSe3", "space_group": "P2_1/c", "property": "point defect", "of": {"defect": "Br on Se's site", "site": ["Se", "4e", 0.3469, 0.0059, 0.7095]}, "method": {"name": "HSE06 supercell at one k-point, with the atoms held where r²SCAN+rVV10 left them after a search in PBEsol, and corrected for its size", "program": "VASP 6.6.1, with our DFT code for the band gap and the permittivities, and pydefect 0.10.1 for the correction", "known_error": "Twenty donors' levels were 0.13 eV from measured ones on average, but the eight deeper than 0.1 eV were 0.3 off and the worst 1.2."}, "notes": ["Charges from +1 to −1 were calculated, in a supercell of 60 atoms whose images lie 10.1 Å apart. There, at one mean-value k-point, away from Γ, VASP relaxed 13 defect structures with PBEsol, and then, with r²SCAN+rVV10, the best at each charge that the defect held. A relaxation stops, often at its first step in the second functional, once it is predicted to gain under 4 meV more in the first or 8 meV in the second, and that gain is counted. One that runs out of steps may have up to 50 meV left. The size correction (after Kumagai and Oba) uses a static permittivity of 8 to 23 by axis. Of three sites it is on the one that is lowest at a charge of +1, by 0.06 and 0.61 eV in PBEsol. Its other charges were started only there, and on another site its levels may differ.", "Only the nearest neighbours are listed, so longer bonds may be left out.", "The remaining notes are on the crystal's structure and ground state.", "Without spin–orbit coupling, a narrow gap in r²SCAN+rVV10 of a compound of Sb, Te, Hg or Tl can be too wide as well as too narrow."], "values": {"host_band_gap_eV": 1.3, "stable_charges": [1, -1], "further_charges_may_be_stable": true, "transition_levels": [{"charges": "+1/-1", "above_valence_band_eV": 0.43, "below_conduction_band_eV": 0.87}]}, "structure": {"cell": {"a": 7.44, "b": 6.756, "c": 13.426, "beta": 95.66}, "sites": [["Cs", "4e", 0.1384, 0.1104, 0.3568], ["Te", "4e", 0.3762, 0.5663, 0.6246], ["Se", "4e", 0.1151, 0.5975, 0.4678], ["Se", "4e", 0.3469, 0.0059, 0.7095], ["Se", "4e", 0.4528, 0.1982, 0.5798]], "relaxed_in": "r²SCAN+rVV10", "starting_structure": "a calculated one from the Materials Project"}, "ground_state": {"method": "r²SCAN+rVV10", "program": "our DFT code", "energy_above_hull_meV_per_atom": 0, "magnetic_order": "none"}, "notes_on_the_results": {"notes": ["VASP then ran HSE06 on four of the defect's structures and on the perfect cell, with the atoms held. Those are the states that were stable in r²SCAN or might become so, and the hybrid hasn't tested any other charge. The valence-band top is the perfect cell's highest level, moved by r²SCAN's step from its k-point to the true top, and the gap of 1.3 eV is HSE06's by our DFT code. These values leave out spin–orbit coupling, which narrows the ground state's gap by 0.02 eV.", "As the Fermi level rises through the gap, the defect's charge goes from +1 to −1. (+1/−1) lies 0.43 eV above the valence-band top and 0.87 eV below the conduction-band bottom. It takes more than one electron at once, but there the charge 0 lies 0.10 eV higher, so near that a negative U isn't shown.", "Counting from the valence-band top, the study from r²SCAN+rVV10's energies, in the same gap, has (+1/−1) at 0.35 eV.", "At a charge of +1, it has 1 Se at 2.91 Å and 2 Te at 3.24 to 3.29 Å, where Se had 1 Se at 2.37 Å and 2 Te at 2.91 to 3.20 Å, and lies 0.3 Å off the site, and one Se atom has moved 0.8 Å away from the defect's site. At a charge of −1, it has 2 Te at 3.13 to 3.17 Å, 2 Cs at 3.37 to 3.53 Å and 3 Se at 3.40 to 3.74 Å, where Se had 2 Se at 2.37 to 3.70 Å, 2 Te at 2.91 to 3.20 Å and 1 Cs at 3.69 Å, and lies 0.8 Å off the site."]}, "run_times": {"this_property": ["Our DFT code, r²SCAN single point (20 atoms, 18 k-points): 13 s on 4 vCPUs (Intel Xeon 6975P-C).", "Our DFT code, r²SCAN single point (20 atoms, 60 k-points): 12 s on 16 vCPUs (AMD EPYC).", "Our DFT code, r²SCAN single point with band energies, 4 runs (20 atoms): from 16 s (18 k-points, bands at 10 k-points) to 97 s (18 k-points, bands at 26 k-points) on 4 vCPUs, summing to 4.0 min.", "Our DFT code, HSE06 single point with band energies (20 atoms, 24 k-points, bands at 3 k-points): 6.1 min on 32 vCPUs (Intel Xeon).", "Our DFT code, r²SCAN DFPT Γ-point phonons, permittivity and Born charges with their ground state (20 atoms, 36 k-points, further k-points of its own for the field's response): 4.0 min on 16 vCPUs (AMD EPYC).", "pydefect, finite-size charge corrections, 40 runs: 2 to 6 s each on 4 vCPUs (AMD EPYC), summing to 2.5 min.", "Its runs, timed or not, include those on the perfect crystal, and the semilocal search for the defect's structures."]}}